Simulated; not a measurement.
{"title": "Diffusion of Al through Ag, by vacancies", "series": ["Al in elemental metals, on the host's site", "Guests in Ag, on the host's site"], "method": "Plane-wave PAW DFT in our DFT code, in a neutral periodic cell of the ideal crystal, of fixed size, at 0 K, with no zero-point energy or spin–orbit coupling. The learned potential PET-MAD-S 1.6 proposed starting structures, and gives none of the values. r²SCAN relaxed them with quicker settings: a 2×2×2 k-mesh, a smearing of 0.2 eV, coarser grids, larger cores for a host's late metals, and plane waves that fade out around 390 eV. r²SCAN's energies are single points at those structures, on a 6×6×6 mesh (interpolated from a coarser one) with that cutoff at 450 eV and a search for lower electronic and magnetic states, and are extrapolated from a smearing of 0.1 eV to none. PBEsol, RPBE and optB86b-vdW gave single points on the coarse mesh, with spin only where r²SCAN has moments and with those structures stretched to each one's own lattice, and take r²SCAN's correction for the mesh.", "search": "The potential found 3 forms and tried 27 paths between them. r²SCAN then made 4 relaxations, screened the saddles that could matter by single points, and made 2 climbing-image elastic bands, from bent starts. No saddle's vibrations were calculated. The search allows one vacancy, within 5.3 Å of the guest, and at most one host atom on a wrong site, so it leaves out clusters of vacancies. This is diffusion through the perfect lattice, while in a real film grain boundaries are often much faster.", "definitions": "The migration barrier is the highest saddle of the lowest path found on which the guest can travel without end, over the defect's lowest form. The pair has to travel as a whole, so the vacancy must also get round the guest, or leave it and come back. A binding energy is positive where the two attract. The activation energies are the highest saddle over the lone guest on its site, with and without the cost of making the vacancy, and hold at low temperature while few guests are paired. But where a vacancy costs less than the binding energy, most guests on these sites are paired in equilibrium, so the one with equilibrium vacancies counts from the pair, and equals the migration barrier. Clusters aren't allowed for. A guest that prefers another sort of site has to pay that difference too. A removed host atom joins the host. A relaxation volume is by how much the defect would swell a free crystal, and directions are on the conventional cell's three axes.", "known_errors": "Against measurements, the main method's activation energies were 7% off on average (0.23 eV, and at worst 32% too low, for Pt in Pt) for self-diffusion in 9 metals, and 6% off on average (0.22 eV, and at worst 17% too high, for Al in Zr) for 14 solutes in Ni, W, Ti and Zr. Differences between guests in one host were off by 0.28 eV, which is 74% of their mean size, and 10 of the 11 over 0.3 eV had the right sign. That misses our mark for the differences. The barrier wasn't checked apart from the other terms. In tests, a final mesh 1.6 times as dense moved 9 barriers by 0.01 eV on average (0.4% of their size, and 0.03 eV at most), and 21 vacancies' formation energies by 0.03 eV on average (1.4% of their size, and 0.13 eV at most). Cells of twice the size moved 14 barriers by 0.09 eV on average (3.0% of their size, and 0.39 eV at most), and 12 vacancies' formation energies by 0.07 eV on average (2.3% of their size, and 0.29 eV at most). VASP in our DFT code's place moved 7 barriers by 0.01 eV on average (0.3% of their size, and 0.02 eV at most), and 4 vacancies' formation energies by 0.01 eV on average (0.3% of their size, and 0.02 eV at most). The search can miss a lower path or form. Of 53 routes that a test searched again, twice as hard and with other potentials, 4 ended with a saddle or a resting form over 0.1 eV lower, and 2 with one that much higher, by up to 23% of the barrier. Binding energies are less sure in proportion. The denser mesh moved 7 of them by 0.03 eV on average (9% of their size, and 0.06 eV at most), and the larger cells moved 10 by 0.04 eV (10%, and 0.14 eV at most).", "host": {"name": "Ag", "structure": "face-centred cubic", "space_group": "Fm-3m (225)", "r²SCAN lattice constants, Å": [4.105, 4.105, 4.105], "r²SCAN bulk modulus, GPa": 104, "supercell": "108 sites, at least 12.31 Å from their images"}, "values": {"migration barrier, eV": {"r²SCAN": 0.51, "PBEsol": 0.58, "RPBE": 0.47, "optB86b-vdW": 0.5}, "vacancy's formation energy, eV": {"r²SCAN": 0.84, "PBEsol": 0.99, "RPBE": 0.64, "optB86b-vdW": 0.95}, "activation energy with equilibrium vacancies, eV": {"r²SCAN": 1.31, "PBEsol": 1.62, "RPBE": 1.04, "optB86b-vdW": 1.45}, "binding energy of the lowest pair, eV": {"r²SCAN": 0.04, "PBEsol": -0.05, "RPBE": 0.06, "optB86b-vdW": 0.0}, "activation energy at a fixed concentration of vacancies, eV": {"r²SCAN": 0.47, "PBEsol": 0.63, "RPBE": 0.41, "optB86b-vdW": 0.5}, "r²SCAN binding energy of a pair 5.03 Å apart, partly with the quicker settings, eV": -0.01, "the path's highest hop that moves the guest": {"in which": "the guest moves 2.9 Å", "its top over the lowest pair, eV": {"r²SCAN": 0.51, "PBEsol": 0.56, "RPBE": 0.47, "optB86b-vdW": 0.46}}, "directions": "That barrier is for travel in all three dimensions.", "agreement": "r²SCAN, PBEsol, RPBE and optB86b-vdW put the migration barrier from 0.47 to 0.58 eV, a spread of 22% of r²SCAN's value."}, "rates": {"about": "Each is log₁₀ of a rate in s⁻¹, as ν exp(−E/kT) with that functional's energy. ν is 3.2 THz, the frequency in a sine-shaped well of the limiting hop's r²SCAN height, length and mass. That leaves out the entropy and the number of equivalent hops, which can add two or more decades, and an error of 0.1 eV is 0.75 decades at 400 °C.", "one pair's passages over the highest saddle": {"100 °C": {"r²SCAN": 5.6, "PBEsol": 4.7, "RPBE": 6.2, "optB86b-vdW": 5.7}, "400 °C": {"r²SCAN": 8.7, "PBEsol": 8.2, "RPBE": 9.0, "optB86b-vdW": 8.7}, "800 °C": {"r²SCAN": 10.1, "PBEsol": 9.8, "RPBE": 10.3, "optB86b-vdW": 10.1}}, "one guest atom's, with equilibrium vacancies": {"100 °C": {"r²SCAN": -5.2, "PBEsol": -9.4, "RPBE": -1.6, "optB86b-vdW": -7.0}, "400 °C": {"r²SCAN": 2.7, "PBEsol": 0.4, "RPBE": 4.7, "optB86b-vdW": 1.7}, "800 °C": {"r²SCAN": 6.4, "PBEsol": 4.9, "RPBE": 7.6, "optB86b-vdW": 5.7}}}, "the lowest form, in r²SCAN": {"form": "The guest is on a site of Ag, 0.02 Å from its centre. Empty site: Ag (4.1 Å from the guest).", "guest's nearest atoms' distances, Å": {"Ag": [2.85, 2.85, 2.86, 2.86, 2.87, 2.87, 2.87, 2.87, 2.88, 2.88, 2.88, 2.88]}, "guest's Bader charge, e": 1.0, "guest's Bader volume, Å³": 12.1, "guest's moment, μB": 0.0, "relaxation volume, Å³": -8.2, "atoms around the guest (x y z from it, Å)": "Ag 0.00 -2.03 -2.01; Ag 2.01 -2.03 0.00; Ag -2.01 -2.03 0.00; Ag 0.00 -2.03 2.01; Ag -2.03 0.01 2.03; Ag 2.03 0.01 2.03; Ag 2.03 0.01 -2.03; Ag -2.03 0.01 -2.03; Ag 0.00 2.05 -2.02; Ag 0.00 2.05 2.02; Ag 2.02 2.05 0.00; Ag -2.03 2.05 0.00"}, "the highest saddle, in r²SCAN": {"on a hop in which": "the guest moves 2.9 Å", "guest's nearest atoms' distances, Å": {"Ag": [2.57, 2.57, 2.59, 2.59, 3.09, 3.09, 3.17, 3.17]}, "guest's Bader charge, e": 1.26, "guest's Bader volume, Å³": 13.7, "guest's moment, μB": 0.0, "relaxation volume, Å³": -5.0, "atoms around the guest (x y z from it, Å)": "Ag 1.00 -1.00 -2.15; Ag 1.00 -1.00 2.15; Ag -1.05 1.05 2.12; Ag -1.05 1.05 -2.12; Ag 2.95 -0.93 0.00; Ag 0.93 -2.95 0.00; Ag -0.99 3.01 0.00; Ag -3.01 0.99 0.00"}, "path": {"about": "Energies here are r²SCAN's with the quicker settings, over form A, which is the lowest with the final ones. These hops can be repeated without end, and each round advances the guest by 1.45 Å along [0 1 -1] on average.", "forms": {"A": {"energy, eV": 0.0, "form": "The guest is on a site of Ag, 0.02 Å from its centre. Empty site: Ag (4.1 Å from the guest)."}, "B": {"energy, eV": 0.04, "form": "The guest is on a site of Ag, 0.0 Å from its centre. Empty site: Ag (2.9 Å from the guest)."}}, "hops": [{"from": "B", "to": "B", "in which": "the guest moves 2.9 Å", "top, eV": 0.54}, {"from": "B", "to": "B", "in which": "an atom of Ag moves 2.72 Å", "top, eV": 0.51}]}, "run_times": ["r²SCAN relaxation of the perfect supercell, in our DFT code (108 atoms): 87 s on 16 vCPUs (AMD EPYC).", "r²SCAN single points at the full cutoff, on the fine mesh with a search for lower electronic states, and on the coarse mesh, in our DFT code, 7 runs (107 to 108 atoms): 38 to 50 s each on one H100.", "single points in PBEsol, RPBE, optB86b-vdW, in our DFT code, 4 runs (107 to 108 atoms): 11 to 29 s each on one H100.", "relaxations of a reference crystal or molecule in each functional, in our DFT code, 4 runs (1 atoms): 5 to 16 s each on 8 vCPUs (AMD EPYC, Intel Xeon).", "a search for forms and paths with the learned potential PET-MAD-S 1.6, which only proposes structures (107 atoms): 815 s on 8 vCPUs (AMD EPYC).", "a stretch of the search for the lowest path, which is many r²SCAN relaxations and elastic bands, in our DFT code (107 atoms): 42 s on one H100.", "a search for single sites' forms with the learned potential PET-MAD-S 1.6, which only proposes structures, 2 runs (107 to 108 atoms): 63 to 145 s each on 4 vCPUs (Intel Xeon).", "r²SCAN relaxations of one site, in our DFT code, 2 runs (107 to 108 atoms): 76 s each on 8 vCPUs (AMD EPYC)."]}